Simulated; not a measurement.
{"formula": "MoO3", "space_group": "Pc", "property": "dielectric response", "method": {"name": "r²SCAN perturbation theory, at 0 K", "program": "dft"}, "notes": ["The indices and the reflectance, at normal incidence, hold well below the gap and above the vibrations, and the polarisability is by Clausius and Mossotti's relation. A single permittivity is a mean over directions, and the single index and the reflectance follow from the mean electronic permittivity. The principal indices are listed lowest first, and the birefringence is their spread.", "Tensors have x along a and y in the plane of a and b, and a Born tensor is that of the atom at its site's listed position, with a row for each direction of the field. An element's sites are numbered in the structure's order.", "The listed frequencies are harmonic, at Γ and transverse, with each degenerate set given once. Stability away from Γ wasn't calculated.", "The static permittivity is for a cell that keeps its shape, so it leaves out any part from a piezoelectric strain.", "The remaining notes are on the crystal's structure and ground state.", "The gap in r²SCAN is typically 20 to 30% too narrow, by our tests."], "caution": "The crystal's structure or ground state is in some doubt; see the notes after the results.", "structure": {"cell": {"a": 5.341, "b": 5.375, "c": 9.215, "beta": 124.83}, "sites": [["Mo", "2a", 0, 0.2418, 0], ["Mo", "2a", 0.4997, 0.2448, 0.4857], ["O", "2a", 0.2611, 0.4668, 0.4858], ["O", "2a", 0.3242, 0.0316, 0.9849], ["O", "2a", 0.3841, 0.2579, 0.264], ["O", "2a", 0.7641, 0.2426, 0.7688], ["O", "2a", 0.8202, 0.4669, 0.0487], ["O", "2a", 0.8862, 0.0355, 0.5488]], "relaxed_in": "r²SCAN", "starting_structure": "a calculated one from the Materials Project"}, "values": {"static_permittivity": 20.3, "electronic_permittivity": 5.26, "ionic_permittivity": 15.0, "refractive_index": 2.29, "principal_refractive_indices": [2.112, 2.378, 2.379], "birefringence": 0.267, "reflectance_below_the_gap": 0.154, "electronic_polarisability_Å3_per_formula_unit": 7.6, "static_permittivity_tensor": [[14.9, 0, -6.4], [0, 25.7, 0], [-6.4, 0, 20.2]], "electronic_permittivity_tensor": [[4.8, 0, -0.54], [0, 5.66, 0], [-0.54, 0, 5.32]], "born_charges_e": [{"site": "Mo1", "mean": 7.48, "tensor": [[6.27, 0.47, -1.86], [-0.78, 8.36, -0.06], [-0.33, -0.05, 7.81]]}, {"site": "Mo2", "mean": 7.48, "tensor": [[6.74, 0.53, -0.51], [-0.72, 8.36, -0.05], [-2.06, -0.28, 7.34]]}, {"site": "O1", "mean": -2.43, "tensor": [[-2.82, 2.07, 0.18], [2.47, -3.55, -0.27], [0.48, -0.49, -0.94]]}, {"site": "O2", "mean": -2.46, "tensor": [[-2.74, 2.03, 0.18], [2.24, -3.7, -0.26], [0.44, -0.55, -0.94]]}, {"site": "O3", "mean": -2.58, "tensor": [[-1.23, -0.13, 0.86], [0.04, -0.95, 0.05], [0.56, 0.07, -5.55]]}, {"site": "O4", "mean": -2.46, "tensor": [[-0.94, -0.08, 0.82], [0.06, -0.88, 0.05], [0.28, 0.04, -5.55]]}, {"site": "O5", "mean": -2.51, "tensor": [[-2.67, 2.08, 0.18], [2.49, -3.76, -0.28], [0.36, -0.45, -1.09]]}, {"site": "O6", "mean": -2.52, "tensor": [[-2.6, 2.01, 0.15], [2.23, -3.87, -0.34], [0.26, -0.5, -1.08]]}], "infrared_active_frequencies_cm-1": [62, 66, 84, 86, 111, 138, 141, 193, 209, 220, 230, 237, 248, 260, 268, 291, 292, 304, 320, 326, 327, 335, 344, 345, 346, 353, 381, 411, 414, 414, 423, 428, 438, 677, 680, 684, 720, 773, 796, 837, 839, 850, 974, 1001, 1024], "permittivity_that_each_adds": [3.12, 2.65, 0.0, 0.01, 0.03, 0.0, 0.48, 0.01, 0.0, 0.01, 0.12, 0.03, 0.03, 0.01, 0.06, 0.68, 0.2, 0.06, 0.17, 0.59, 0.64, 0.46, 0.26, 0.02, 0.57, 0.6, 0.39, 0.01, 0.0, 0.01, 0.01, 0.0, 0.0, 0.65, 0.98, 1.62, 0.0, 0.0, 0.31, 0.01, 0.08, 0.1, 0.0, 0.0, 0.0], "other_optical_frequencies_cm-1": [], "highest_polar_longitudinal_frequency_cm-1": 1025}, "measured": ["Measured on MoO3 (Pnma): electronic permittivity 5.31.", "Measured on MoO3 (Pnma): highest zone-centre phonon 1000 cm⁻¹ (298 K, b_u Mo-O1 stretch, infrared spectroscopy).", "Measured on MoO3 (Pnma): highest zone-centre phonon 996 cm⁻¹ (298 K, b_u Mo-O stretch, infrared).", "Measured on MoO3 (α, orthorhombic, Pnma): highest zone-centre phonon 995 cm⁻¹ (powder, Raman-active modes only, Raman scattering).", "Measured on MoO3 (Pnma): refractive index 2.3.", "Measured on MoO3 (Pnma): static permittivity 18 (298 K, at 1-40 kHz)."], "ground_state": {"method": "r²SCAN", "program": "dft", "energy_above_hull_meV_per_atom": 15, "magnetic_order": "none"}, "notes_on_the_results": {"notes": ["Of the 15.0 that the ions add to the mean permittivity, 3.12 comes from the vibration at 62 cm⁻¹ (kinetic energy 96% O), 2.65 from that at 66 cm⁻¹ (92% O) and 1.62 from that at 684 cm⁻¹ (92% O). The polar vibrations' mean frequency, weighted by what each adds and taken over inverse squares, is 100 cm⁻¹.", "The lowest optical vibration's kinetic energy is 96% O, and the highest one's 98% O.", "The remaining notes are on the crystal's structure and ground state.", "The crystal's relaxation began in space group P1 with 16 atoms in the primitive cell, and ended within 0.03 Å of the higher symmetry of space group Pc.", "The crystal lies 15 meV per atom above another structure of this formula, one from the Materials Project in space group P2_1/c."], "on_the_method": {"known_error": "In our tests against measurements, in r²SCAN, electronic permittivities over 5, in transition metals' compounds, were typically 16% too high (12 crystals), and static ones from 20 to 40 were 16% off (20, mostly measured at room temperature)."}}, "run_times": {"this_property": ["r²SCAN DFPT Γ-point phonons, permittivity and Born charges with their ground state (16 atoms, 64 k-points, further k-points of its own for the field's response): 74 s on 16 vCPUs (AMD EPYC).", "r²SCAN DFPT Γ-point phonons with their ground state (16 atoms, 256 k-points): 3.5 min on 16 vCPUs (AMD EPYC).", "Together these used 77 vCPU-minutes."]}}